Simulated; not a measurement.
{"formula": "Rb3NbPo2Se2", "space_group": "Fmm2", "property": "electric field gradients and quadrupole couplings", "method": {"name": "r²SCAN+rVV10", "program": "dft", "known_error": "In our tests on 74 crystals, 83 quadrupole couplings of various elements lay typically 10% from the measured ones, and within 25% four times in five, though small ones can be far off."}, "notes": ["The gradients are for atoms at rest. Vzz is the tensor's principal value of largest size. A coupling is the size of eQVzz/h, for the isotope's tabulated quadrupole moment Q (Stone, IAEA, INDC(NDS)-0833, 2021). A site's number counts its element's sites in the structure's order.", "Spin–orbit coupling is left out, which can move the gradients at and beside Po. In our tests it moved some heavy elements' by next to nothing, and Bi's in Bi₂Se₃ by over half.", "We haven't compared a gradient at Po with measurement, so the known error doesn't cover it.", "The remaining notes are on the crystal's structure and ground state.", "Nearly all the compounds of Po from which the hull is built are copies of like elements' compounds, so a missing competing phase is likelier than usual.", "Without spin–orbit coupling, the gap in r²SCAN+rVV10 of a compound of Pb, Bi or Po can be far wider than the real one, as it is in PbTe and Bi₂Te₃.", "With spin–orbit coupling a gap in r²SCAN+rVV10 is usually too narrow, so it needn't be nearer the real one than the gap without."], "caution": "Some of these results are doubtful; see the notes after them.", "structure": {"cell": {"a": 11.376, "b": 12.761, "c": 8.859}, "sites": [["Rb", "4a", 0, 0, 0], ["Rb", "8b", 0.25, 0.25, 0.0956], ["Nb", "4a", 0, 0, 0.5211], ["Po", "8c", 0, 0.1781, 0.3478], ["Se", "8d", 0.1704, 0, 0.6772]], "relaxed_in": "r²SCAN+rVV10", "starting_structure": "a guess, made by putting other elements into another crystal's structure, with its cell estimated from like compounds, by learned potentials and a fit to DFT's volumes"}, "values": {"sites": {"Rb1": {"Vzz_1e21_V_per_m2": -4.63, "asymmetry": 0.33, "isotope": "87Rb", "quadrupole_coupling_size_MHz": 14.9, "highest_NQR_line_MHz": 7.6}, "Rb2": {"Vzz_1e21_V_per_m2": -4.11, "asymmetry": 0.14, "isotope": "87Rb", "quadrupole_coupling_size_MHz": 13.3, "highest_NQR_line_MHz": 6.66}, "Nb": {"Vzz_1e21_V_per_m2": -2.15, "asymmetry": 0.16, "Vzz_axis": "along a", "isotope": "93Nb", "quadrupole_coupling_size_MHz": 16.6, "highest_NQR_line_MHz": 2.77}, "Po": {"Vzz_1e21_V_per_m2": -19.3, "asymmetry": 0.94}, "Se": {"Vzz_1e21_V_per_m2": -2.39, "asymmetry": 0.73}}}, "ground_state": {"method": "r²SCAN+rVV10", "program": "dft", "energy_above_hull_meV_per_atom": 59, "magnetic_order": "none"}, "notes_on_the_results": {"notes": ["By Löwdin's projections, Nb's d orbitals hold 3.95 electrons, and dxy + dx²−y² − (dxz + dyz)/2 − dz² is 0.00, with z along the axis of Vzz. These counts move charge from anions to cations, so they compare only between sites with like neighbours, and to about 0.03 electron. A positive imbalance makes Vzz more positive, but uneven p orbitals, which aren't counted, often outweigh it.", "Where the asymmetry is near 1, Vzz's sign and axis say little."]}, "run_times": {"this_property": ["r²SCAN+rVV10 single point with electric field gradients (8 atoms, 5×5×5 k-mesh): 36 s on 4 vCPUs (Intel Xeon).", "r²SCAN+rVV10 single point (8 atoms, 5×5×5 k-mesh): 59 s on 4 vCPUs (Intel Xeon).", "Together these used 6.3 vCPU-minutes."]}}